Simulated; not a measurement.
{"formula": "MgCuP", "space_group": "Pnma", "property": "point defect", "of": {"defect": "interstitial P"}, "method": {"name": "HSE06 supercell at one k-point, with the atoms held where r²SCAN left them after a search in PBEsol, and corrected for its size", "program": "VASP 6.6.1, with our DFT code for the band gap and the permittivities, and pydefect 0.10.1 for the correction", "known_error": "This sort of defect wasn't checked systematically, but donors' levels deeper than 0.1 eV were 0.3 eV from measured ones on average, and anion vacancies' 0.5 eV."}, "notes": ["Charges from +1 to −3 were calculated, in a supercell of 48 atoms whose images lie 9.6 Å apart. There, at one mean-value k-point, away from Γ, VASP relaxed 15 defect structures with PBEsol, and then, with r²SCAN, the best at each charge that the defect held. A relaxation stops, often at its first step in the second functional, once it is predicted to gain under 4 meV more in the first or 8 meV in the second, and that gain is counted. One that runs out of steps may have up to 50 meV left. The size correction (after Kumagai and Oba) uses a static permittivity of 20 to 23 by axis.", "Only its likeliest places were calculated, so a lower one may have been missed. Only the nearest neighbours are listed, so longer bonds may be left out.", "A shallow level's depth isn't the hybrid's own, since the model takes its mass and permittivity from the study in r²SCAN."], "caution": "The crystal's structure or ground state is in some doubt; see the notes after the results.", "structure": {"cell": {"a": 6.494, "b": 3.824, "c": 7.089}, "sites": [["Mg", "4c", 0.0311, 0.25, 0.1802], ["Cu", "4c", 0.1253, 0.25, 0.5615], ["P", "4c", 0.2537, 0.25, 0.8785]], "relaxed_in": "r²SCAN", "starting_structure": "a calculated one from the Materials Project"}, "values": {"host_band_gap_eV": 0.49, "stable_charges": [0, -1], "transition_levels": [{"charges": "0/-1", "above_valence_band_eV": 0.01, "below_conduction_band_eV": 0.48, "kind": "shallow acceptor"}]}, "ground_state": {"method": "r²SCAN", "program": "our DFT code", "energy_above_hull_meV_per_atom": 0, "magnetic_order": "none"}, "notes_on_the_results": {"notes": ["VASP then ran HSE06 on three of the defect's structures and on the perfect cell, with the atoms held. Those are the states that were stable in r²SCAN or might become so, and the hybrid hasn't tested any other charge. The valence-band top is the perfect cell's highest level, moved by r²SCAN's step from its k-point to the true top, and the gap of 0.5 eV is HSE06's by our DFT code.", "As the Fermi level rises through the gap, the defect's charge goes from 0 to −1. (0/−1) is shallow: no deeper state of its hole was found, and a hydrogen-like model with a calculated band mass of 0.4 free-electron masses binds it by roughly 0.012 eV. No positive state was found to be stable in the gap (though the crossing (+1/−1) lies only 0.12 eV inside the valence band).", "Counting from the valence-band top, the study from r²SCAN's energies, in the same gap, has (0/−1) shallow, about 0.012 eV from the valence-band top by a hydrogen-like model.", "At a charge of −1, it has 1 P at 2.10 Å, 1 Cu at 2.19 Å and 3 Mg at 2.39 to 2.52 Å, and one P atom has moved 1.1 Å away from it.", "The remaining notes are on the crystal's structure and ground state.", "In r²SCAN, a gap as narrow as this crystal's is often half the real one, or less."]}, "run_times": {"this_property": ["Our DFT code, r²SCAN single point (12 atoms, 54 k-points): 8 s on 4 vCPUs (AMD EPYC).", "Our DFT code, HSE06 single point with band energies (12 atoms, 108 k-points, bands at 3 k-points): 89 s on 16 vCPUs (AMD EPYC).", "Our DFT code, r²SCAN single point with band energies (12 atoms, 108 k-points, bands at 4 k-points): 9 s on 4 vCPUs (AMD EPYC).", "Our DFT code, r²SCAN DFPT Γ-point phonons, permittivity and Born charges with their ground state (12 atoms, 128 k-points, 432-point k-mesh for the density and further k-points of its own for the field's response): 1.9 min on 16 vCPUs (AMD EPYC).", "pydefect, finite-size charge corrections, 17 runs: 2 to 3 s each on 4 vCPUs, summing to 46 s.", "Its runs, timed or not, include those on the perfect crystal, and the semilocal search for the defect's structures."]}}